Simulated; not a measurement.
{"formula": "Ge2SeI2", "space_group": "R-3m", "property": "spin–orbit splittings at the band edges", "method": {"name": "r²SCAN with spin–orbit coupling", "program": "dft", "known_error": "In our tests on 11 semiconductors with no atom heavier than tellurium, r²SCAN's split-off energies were typically 5% under the measured ones (in Carrier and Wei, arXiv:cond-mat/0403409), while its gaps are usually too narrow, and its spin splittings have had only one test against measurement (Sakano et al., arXiv:1205.3005)."}, "notes": ["The bands, and so the gap, were made self-consistent with spin–orbit coupling, with no atom moved.", "The crystal has an inversion, which with time reversal keeps every level twofold, so no band's spins are split.", "The remaining notes are on the crystal's structure and ground state.", "The gap in r²SCAN+rVV10 is typically 20 to 30% too narrow, by our tests."], "caution": "The crystal's structure or ground state is in some doubt; see the notes after the results.", "values": {"r²SCAN_gap_without_the_coupling_eV": 1.19, "r²SCAN_gap_with_the_coupling_eV": 1.08, "valence_top_at": "Γ", "conduction_bottom_at": "Γ", "valence_spin_splitting_meV": 0, "valence_spin_splitting_coefficient_α_eV_Å": 0, "conduction_split_off_energy_eV": 0.29, "conduction_spin_splitting_meV": 0, "conduction_spin_splitting_coefficient_α_eV_Å": 0}, "structure": {"cell": {"a": 4.102, "c": 30.437}, "sites": [["Ge", "6c", 0, 0, 0.3842], ["Se", "3a", 0, 0, 0], ["I", "6c", 0, 0, 0.2228]], "relaxed_in": "r²SCAN+rVV10", "starting_structure": "a calculated one from the Alexandria database"}, "ground_state": {"method": "r²SCAN+rVV10", "program": "dft", "energy_above_hull_meV_per_atom": 46, "magnetic_order": "none"}, "notes_on_the_results": {"notes": ["Without the coupling, the conduction edge at Γ has three levels within 289 meV. With it, the second pair of levels there lies 303 meV higher than the first, and the third 463 meV higher. That fits one threefold level which the crystal field has split, with a split-off energy of 286 meV, though the levels' orbitals weren't examined.", "Without the coupling, the valence edge isn't a threefold level that lies clear of the other bands, so it gets no split-off energy.", "The remaining notes are on the crystal's structure and ground state.", "The crystal's relaxation moved far from the starting structure.", "The crystal's relaxation began in space group C2/m with 5 atoms in the primitive cell, and ended within 0.03 Å of the higher symmetry of space group R-3m."]}, "run_times": {"this_property": ["r²SCAN single point, 2 runs (5 atoms): 7 s (72 k-points) and 13 s (300 k-points) on 4 vCPUs.", "r²SCAN single point with band energies, 2 runs (5 atoms, 72 k-points): 4 s (bands at 5 k-points) and 8 s (bands at 132 k-points) on 4 vCPUs (AMD EPYC).", "r²SCAN+SOC single point with band energies (5 atoms, 72 k-points, with a search for the band edges over many further k-points): 11 s on 16 vCPUs (Intel Xeon).", "Together these used 5.1 vCPU-minutes."]}}